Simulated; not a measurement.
{"series": "Permittivity and gap: anatase TiO₂ with n times 1 In for Ti and 1 V for Ti, in the lowest arrangement found, stress-free", "what_changes": "the share", "about": "These values are gathered from the members' own records, and the series may have further members that aren't given here. A pair of members is compared in the methods that have both. The methods disagree on it if two put it in opposite orders, each by more than any stated margin, and it's otherwise too close to tell if one is within that margin. Signs are counted likewise. A percentage is null where the mean size is within the margin. Agreement between methods doesn't show that they're right.", "quantities": [{"quantity": "1000 over the mean static permittivity", "methods_and_checks": [{"for": ["n = 0"], "about": "DFT in VASP at 0 K, in small ordered cells, from structures that the learned potential PET-MAD proposed. Each functional has its own relaxations. A ferroelectric cell's permittivity is that of one frozen domain. So a dopant or strain that makes it more polar can lower it here, and yet raise it at room temperature, by bringing the Curie point nearer. No such permittivity has a check against measurements. Of the checks against measurements that bear on such cells, r²SCAN+rVV10 passed 1 and missed 2, as the members' records say."}, {"for": ["n = 1 in 16 formula units, Ti₁₄InVO₃₂", "n = 1 in 8 formula units, Ti₆InVO₁₆"], "about": "DFT in VASP at 0 K, in small ordered cells, from structures that the learned potential PET-MAD proposed. Each functional has its own relaxations. A ferroelectric cell's permittivity is that of one frozen domain. So a dopant or strain that makes it more polar can lower it here, and yet raise it at room temperature, by bringing the Curie point nearer. No such permittivity has a check against measurements. Of the checks against measurements that bear on such cells, r²SCAN+rVV10 passed 1 and missed 3, as the members' records say. It missed the check of changes with doping and alloying. A doped cell is one arrangement in one shape of cell, either of which can decide the sign of a change."}], "members": [{"member": "n = 0", "r²SCAN+rVV10": 21.0, "PBEsol": 19.3, "LDA": 22.4}, {"member": "n = 1 in 16 formula units, Ti₁₄InVO₃₂", "note": "By formal charges, its ions' shifts give a polarisation in µC/cm² of 5.5 in r²SCAN+rVV10, 5.7 in PBEsol and 5.3 in the LDA. Its own record lists a doubt.", "r²SCAN+rVV10": 17.7, "PBEsol": 11.9, "LDA": 20.9}, {"member": "n = 1 in 8 formula units, Ti₆InVO₁₆", "note": "As the cell repeats, its added In and V atoms form endless sheets of sites under 4 Å apart. By formal charges, its ions' shifts give a polarisation in µC/cm² of 8.8 in r²SCAN+rVV10, 8.6 in PBEsol and 9.1 in the LDA. Its own record lists a doubt.", "r²SCAN+rVV10": 16.6, "PBEsol": 15.5, "LDA": 23.1}], "agreement": {"margin": 0.4, "all methods": {"on_each_member's_sign": {"agree": 3, "disagree": 0}, "on_each_pair's_order": {"agree": 1, "disagree": 2}}, "PBEsol against r²SCAN+rVV10": {"on_each_member's_sign": {"agree": 3, "disagree": 0}, "on_each_pair's_order": {"agree": 2, "disagree": 1}, "mean_difference": -2.87, "mean_absolute_difference_as_percent_of_the_mean_size": 15.6, "mean_absolute_difference_in_changes_between_members_as_percent_of_their_mean_size": 106.8}, "LDA against r²SCAN+rVV10": {"on_each_member's_sign": {"agree": 3, "disagree": 0}, "on_each_pair's_order": {"agree": 1, "disagree": 2}, "mean_difference": 3.7, "mean_absolute_difference_as_percent_of_the_mean_size": 20.1, "mean_absolute_difference_in_changes_between_members_as_percent_of_their_mean_size": 115.9}}}, {"quantity": "the permittivity between fields of ±1 MV/cm along the most polarisable axis", "methods_and_checks": [{"for": ["n = 0"], "about": "DFT in VASP at 0 K, in small ordered cells, from structures that the learned potential PET-MAD proposed. Each functional has its own relaxations. Of the checks against measurements that bear on such cells, r²SCAN+rVV10 passed none and missed 1, as the members' records say."}, {"for": ["n = 1 in 16 formula units, Ti₁₄InVO₃₂", "n = 1 in 8 formula units, Ti₆InVO₁₆"], "about": "DFT in VASP at 0 K, in small ordered cells, from structures that the learned potential PET-MAD proposed. Each functional has its own relaxations. Of the checks against measurements that bear on such cells, r²SCAN+rVV10 passed none and missed 1, as the members' records say. A doped cell is one arrangement in one shape of cell, either of which can decide the sign of a change."}], "members": [{"member": "n = 0", "r²SCAN+rVV10": 57.3, "PBEsol": 62.6, "LDA": 53.1}, {"member": "n = 1 in 16 formula units, Ti₁₄InVO₃₂", "note": "The field switches it in the LDA. Its own record lists a doubt.", "r²SCAN+rVV10": 67.5, "PBEsol": 74.2, "LDA": 98.1}, {"member": "n = 1 in 8 formula units, Ti₆InVO₁₆", "note": "As the cell repeats, its added In and V atoms form endless sheets of sites under 4 Å apart. Its own record lists a doubt.", "r²SCAN+rVV10": 80.7, "PBEsol": 83.1, "LDA": 63.3}], "agreement": {"margin": 2.0, "all methods": {"on_each_member's_sign": {"agree": 3, "disagree": 0}, "on_each_pair's_order": {"agree": 2, "disagree": 1}}, "PBEsol against r²SCAN+rVV10": {"on_each_member's_sign": {"agree": 3, "disagree": 0}, "on_each_pair's_order": {"agree": 3, "disagree": 0}, "mean_difference": 4.8, "mean_absolute_difference_as_percent_of_the_mean_size": 7.0, "mean_absolute_difference_in_changes_between_members_as_percent_of_their_mean_size": 18.4}, "LDA against r²SCAN+rVV10": {"on_each_member's_sign": {"agree": 3, "disagree": 0}, "on_each_pair's_order": {"agree": 2, "disagree": 1}, "mean_difference": 3.0, "mean_absolute_difference_as_percent_of_the_mean_size": 25.4, "mean_absolute_difference_in_changes_between_members_as_percent_of_their_mean_size": 205.1}}}, {"quantity": "the gap, in eV", "methods_and_checks": [{"for": ["n = 0"], "about": "DFT in VASP at 0 K, in small ordered cells, from structures that the learned potential PET-MAD proposed. Each functional has its own relaxations, but for the hybrids and any G₀W₀, which are on the r²SCAN+rVV10 structures. Of the checks against measurements that bear on such cells, HSE06 passed 1 and missed none, as the members' records say."}, {"for": ["n = 1 in 16 formula units, Ti₁₄InVO₃₂", "n = 1 in 8 formula units, Ti₆InVO₁₆"], "about": "DFT in VASP at 0 K, in small ordered cells, from structures that the learned potential PET-MAD proposed. Each functional has its own relaxations, but for the hybrids and any G₀W₀, which are on the r²SCAN+rVV10 structures. Of the checks against measurements that bear on such cells, HSE06 passed 1 and missed none, as the members' records say. A doped cell is one arrangement in one shape of cell, either of which can decide the sign of a change."}], "members": [{"member": "n = 0", "r²SCAN+rVV10": 2.55, "PBEsol": 2.14, "LDA": 2.11, "HSE06": 3.69, "dielectric-dependent hybrid": 3.5, "G₀W₀": 3.91}, {"member": "n = 1 in 16 formula units, Ti₁₄InVO₃₂", "note": "Its own record lists a doubt.", "r²SCAN+rVV10": 2.33, "PBEsol": 2.04, "LDA": 1.96, "HSE06": 3.48, "dielectric-dependent hybrid": 3.38}, {"member": "n = 1 in 8 formula units, Ti₆InVO₁₆", "note": "As the cell repeats, its added In and V atoms form endless sheets of sites under 4 Å apart. Its own record lists a doubt.", "r²SCAN+rVV10": 2.18, "PBEsol": 1.97, "LDA": 1.93, "HSE06": 3.37, "dielectric-dependent hybrid": 3.3}], "agreement": {"margin": 0.02, "all methods": {"on_each_member's_sign": {"agree": 3, "disagree": 0}, "on_each_pair's_order": {"agree": 3, "disagree": 0}}, "PBEsol against r²SCAN+rVV10": {"on_each_member's_sign": {"agree": 3, "disagree": 0}, "on_each_pair's_order": {"agree": 3, "disagree": 0}, "mean_difference": -0.303, "mean_absolute_difference_as_percent_of_the_mean_size": 12.9, "mean_absolute_difference_in_changes_between_members_as_percent_of_their_mean_size": 54.1}, "LDA against r²SCAN+rVV10": {"on_each_member's_sign": {"agree": 3, "disagree": 0}, "on_each_pair's_order": {"agree": 3, "disagree": 0}, "mean_difference": -0.353, "mean_absolute_difference_as_percent_of_the_mean_size": 15.0, "mean_absolute_difference_in_changes_between_members_as_percent_of_their_mean_size": 51.4}, "HSE06 against r²SCAN+rVV10": {"on_each_member's_sign": {"agree": 3, "disagree": 0}, "on_each_pair's_order": {"agree": 3, "disagree": 0}, "mean_difference": 1.16, "mean_absolute_difference_as_percent_of_the_mean_size": 49.3, "mean_absolute_difference_in_changes_between_members_as_percent_of_their_mean_size": 13.5}, "dielectric-dependent hybrid against r²SCAN+rVV10": {"on_each_member's_sign": {"agree": 3, "disagree": 0}, "on_each_pair's_order": {"agree": 3, "disagree": 0}, "mean_difference": 1.04, "mean_absolute_difference_as_percent_of_the_mean_size": 44.2, "mean_absolute_difference_in_changes_between_members_as_percent_of_their_mean_size": 45.9}}}]}